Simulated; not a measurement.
{"formula": "BiOCl", "space_group": "P4/nmm", "property": "formation and cohesive energy", "units": {"formation energy": "eV per atom", "cohesive energy": "eV per atom"}, "notes": ["The measured volume is a single paper's, mostly at room temperature, and other papers' can differ from it by 1 or 2%.", "These energies are for 0 K, without zero-point motion, and without spin–orbit coupling unless their method names it.", "The starting structure is a measured one from the Crystallography Open Database, with 6 atoms in the primitive cell.", "A method without structure_from relaxed the crystal itself. Its time sums all of its runs on this crystal, with any search of magnetic orders. A method with structure_from starts from that ground state, whose runs its time leaves out, and so does one with relaxed_again_from, which then relaxes the crystal by its own method. Runs on elements and free atoms, which many crystals share, are mostly left out too. Machines differ, so like runs' times can differ severalfold. K-points are counted before symmetry."], "caution": "Some of these results are doubtful; see the notes after them.", "calculated": {"the local density approximation": [{"method": "LDA", "program": "our DFT code", "notes": ["Its PAW files were made for PBE, and in tests two programs' LDA formation energies typically differed by 0.01 eV per atom, and by 0.02 in oxides."], "values": {"formation energy": -1.541}, "volume_above_measured_percent": -4.2, "vCPU_hours": 0.039, "longest_run": "Our DFT code, LDA relaxation (6 atoms, 72 k-points, 10 steps): 13 s on 4 vCPUs (Intel Xeon)"}], "GGAs": [{"method": "BLYP", "program": "our DFT code", "caution": "Some of these results are doubtful; see the notes after them.", "values": {"formation energy": -1.228}, "volume_above_measured_percent": 77.5, "vCPU_hours": 0.15, "longest_run": "Our DFT code, BLYP relaxation (6 atoms, 196 k-points, 19 steps): 75 s on 4 vCPUs (Intel Xeon)"}, {"method": "PBE", "program": "VASP 6.6.1", "values": {"formation energy": -1.254}, "volume_above_measured_percent": 12.4}, {"method": "PBE", "program": "our DFT code", "values": {"formation energy": -1.262}, "volume_above_measured_percent": 12.7, "vCPU_hours": 0.042, "longest_run": "Our DFT code, PBE relaxation (6 atoms, 72 k-points, 16 steps): 23 s on 4 vCPUs (Intel Xeon)"}, {"method": "PBEsol", "program": "our DFT code", "values": {"formation energy": -1.342}, "volume_above_measured_percent": -0.1, "vCPU_hours": 0.038, "longest_run": "Our DFT code, PBEsol relaxation (6 atoms, 72 k-points, 9 steps): 12 s on 4 vCPUs (Intel Xeon)"}, {"method": "PBEsol", "program": "VASP 6.6.1", "values": {"formation energy": -1.335}, "volume_above_measured_percent": 0.0}, {"method": "revPBE", "program": "our DFT code", "caution": "Some of these results are doubtful; see the notes after them.", "values": {"formation energy": -1.139}, "volume_above_measured_percent": 40.8, "vCPU_hours": 0.086, "longest_run": "Our DFT code, revPBE relaxation (6 atoms, 72 k-points, 27 steps): 57 s on 4 vCPUs (Intel Xeon)"}, {"method": "RPBE", "program": "our DFT code", "caution": "Some of these results are doubtful; see the notes after them.", "values": {"formation energy": -1.137}, "volume_above_measured_percent": 33.1, "vCPU_hours": 0.068, "longest_run": "Our DFT code, RPBE relaxation (6 atoms, 72 k-points, 20 steps): 40 s on 4 vCPUs (Intel Xeon)"}], "GGAs with dispersion forces": [{"method": "BEEF-vdW", "program": "VASP 6.6.1", "values": {"formation energy": -1.339}, "volume_above_measured_percent": 12.9}, {"method": "optB86b-vdW", "program": "VASP 6.6.1", "values": {"formation energy": -1.459}, "volume_above_measured_percent": 1.5}, {"method": "optB88-vdW", "program": "VASP 6.6.1", "values": {"formation energy": -1.489}, "volume_above_measured_percent": 3.2}, {"method": "PBE+D3", "program": "our DFT code", "values": {"formation energy": -1.386}, "volume_above_measured_percent": 1.0, "vCPU_hours": 0.038, "longest_run": "Our DFT code, PBE+D3 relaxation (6 atoms, 72 k-points, 9 steps): 12 s on 4 vCPUs (Intel Xeon)"}, {"method": "rev-vdW-DF2", "program": "VASP 6.6.1", "values": {"formation energy": -1.43}, "volume_above_measured_percent": 2.0}, {"method": "revPBE+D3", "program": "our DFT code", "values": {"formation energy": -1.37}, "volume_above_measured_percent": -0.1, "vCPU_hours": 0.027, "longest_run": "Our DFT code, revPBE+D3 relaxation (6 atoms, 72 k-points, 9 steps): 9 s on 4 vCPUs (AMD EPYC)"}, {"method": "rVV10", "program": "VASP 6.6.1", "values": {"formation energy": -1.472}, "volume_above_measured_percent": 4.5}, {"method": "vdW-DF-cx", "program": "VASP 6.6.1", "values": {"formation energy": -1.417}, "volume_above_measured_percent": 0.0}, {"method": "vdW-DF2", "program": "VASP 6.6.1", "values": {"formation energy": -1.461}, "volume_above_measured_percent": 12.3}, {"method": "vdW-DF3-opt2", "program": "VASP 6.6.1", "values": {"formation energy": -1.465}, "volume_above_measured_percent": 1.2}], "meta-GGAs": [{"method": "LAK", "program": "VASP 6.6.1", "values": {"formation energy": -1.461}, "volume_above_measured_percent": 7.0}, {"method": "MS2", "program": "VASP 6.6.1", "values": {"formation energy": -1.307}, "volume_above_measured_percent": 2.6}, {"method": "revTPSS", "program": "VASP 6.6.1", "notes": ["In our tests this functional took one or more elements, which it isn't run on, to energies that seem too low by over 0.1 eV per atom. A compound could do the same."], "values": {"formation energy": -1.332}, "volume_above_measured_percent": 2.3}, {"method": "r²SCAN", "program": "our DFT code", "values": {"formation energy": -1.415, "cohesive energy": 3.56}, "volume_above_measured_percent": 3.6, "vCPU_hours": 0.047, "longest_run": "Our DFT code, r²SCAN relaxation (6 atoms, 72 k-points, 6 steps): 11 s on 4 vCPUs (Intel Xeon 6975P-C)"}, {"method": "r²SCAN", "program": "VASP 6.6.1", "values": {"formation energy": -1.411, "cohesive energy": 3.53}, "volume_above_measured_percent": 3.5}, {"method": "r²SCAN", "program": "ABINIT 10.8.3", "notes": ["With this program's PAW files, the formation energies of some oxides, nitrides and fluorides lay 0.04 to 0.07 eV per atom from another program's in tests."], "values": {"formation energy": -1.408}, "volume_above_measured_percent": 3.8}, {"method": "r²SCAN+D3", "program": "our DFT code", "values": {"formation energy": -1.479}, "volume_above_measured_percent": 0.6, "vCPU_hours": 0.046, "longest_run": "Our DFT code, r²SCAN+D3 relaxation (6 atoms, 72 k-points, 8 steps): 12 s on 4 vCPUs (AMD EPYC)"}, {"method": "r²SCAN+D4", "program": "our DFT code", "values": {"formation energy": -1.479}, "volume_above_measured_percent": 1.2, "vCPU_hours": 0.044, "longest_run": "Our DFT code, r²SCAN+D4 relaxation (6 atoms, 72 k-points, 7 steps): 9 s on 4 vCPUs (Intel Xeon 6975P-C)"}, {"method": "r²SCAN+rVV10", "program": "our DFT code", "values": {"formation energy": -1.504, "cohesive energy": 3.74}, "volume_above_measured_percent": 0.4, "vCPU_hours": 0.071, "longest_run": "Our DFT code, r²SCAN+rVV10 single point (6 atoms, 72 k-points, spin-polarised): 15 s on 4 vCPUs (Intel Xeon 6975P-C)"}, {"method": "SCAN", "program": "VASP 6.6.1", "values": {"formation energy": -1.291}, "volume_above_measured_percent": 2.4}, {"method": "r²SCAN+rVV10, corrected for spin–orbit coupling", "program": "our DFT code", "structure_from": "r²SCAN+rVV10", "spin_orbit_shift_from": {"formation energy": "r²SCAN+rVV10+SOC in our DFT code"}, "values": {"formation energy": -1.345}, "vCPU_hours": 0.11, "longest_run": "Our DFT code, r²SCAN+rVV10+SOC single point with band energies (6 atoms, 75 k-points, with a search for the band edges over many further k-points): 21 s on 16 vCPUs (AMD EPYC)"}, {"method": "r²SCAN, corrected for spin–orbit coupling", "program": "our DFT code", "structure_from": "r²SCAN", "spin_orbit_shift_from": {"formation energy": "r²SCAN+SOC in our DFT code"}, "values": {"formation energy": -1.253}, "vCPU_hours": 0.13, "longest_run": "Our DFT code, r²SCAN+SOC single point with band energies (6 atoms, 75 k-points, bands at 11 k-points): 33 s on 4 vCPUs (Intel Xeon)"}], "hybrid functionals": [{"method": "B3LYP", "program": "our DFT code", "caution": "Some of these results are doubtful; see the notes after them.", "values": {"formation energy": -1.241}, "volume_above_measured_percent": 22.0, "vCPU_hours": 2.2, "longest_run": "Our DFT code, B3LYP relaxation (6 atoms, 32 k-points, 15 steps): 7.7 min on 16 vCPUs (Intel Xeon)"}, {"method": "HSE06", "program": "our DFT code", "values": {"formation energy": -1.23}, "volume_above_measured_percent": 7.4, "vCPU_hours": 0.25, "longest_run": "Our DFT code, HSE06 relaxation (6 atoms, 32 k-points, 8 steps): 34 s on 16 vCPUs (AMD EPYC)"}, {"method": "HSE06", "program": "VASP 6.6.1", "values": {"formation energy": -1.224}, "volume_above_measured_percent": 7.1}, {"method": "HSE06+D3", "program": "our DFT code", "values": {"formation energy": -1.353}, "volume_above_measured_percent": -2.9, "vCPU_hours": 0.33, "longest_run": "Our DFT code, HSE06+D3 relaxation (6 atoms, 32 k-points, 7 steps): 35 s on 16 vCPUs (AMD EPYC)"}, {"method": "HSEsol", "program": "our DFT code", "values": {"formation energy": -1.3}, "volume_above_measured_percent": -0.8, "vCPU_hours": 0.26, "longest_run": "Our DFT code, HSEsol relaxation (6 atoms, 32 k-points, 7 steps): 28 s on 16 vCPUs (AMD EPYC)"}, {"method": "PBE0", "program": "our DFT code", "values": {"formation energy": -1.247}, "volume_above_measured_percent": 6.7, "vCPU_hours": 0.32, "longest_run": "Our DFT code, PBE0 relaxation (6 atoms, 32 k-points, 9 steps): 54 s on 16 vCPUs (AMD EPYC)"}, {"method": "r²SCAN0", "program": "our DFT code", "values": {"formation energy": -1.341}, "volume_above_measured_percent": 2.1, "vCPU_hours": 0.35, "longest_run": "Our DFT code, r²SCAN0 relaxation (6 atoms, 32 k-points, 8 steps): 56 s on 16 vCPUs (AMD EPYC)"}, {"method": "r²SCANh", "program": "our DFT code", "values": {"formation energy": -1.385}, "volume_above_measured_percent": 2.9, "vCPU_hours": 0.41, "longest_run": "Our DFT code, r²SCANh relaxation (6 atoms, 32 k-points, 6 steps): 41 s on 16 vCPUs (Intel Xeon)"}, {"method": "HSE06, corrected for spin–orbit coupling", "program": "our DFT code", "structure_from": "HSE06", "spin_orbit_shift_from": {"formation energy": "r²SCAN+SOC in our DFT code"}, "values": {"formation energy": -1.068}, "vCPU_hours": 0.34, "longest_run": "Our DFT code, HSE06+SOC single point with band energies (6 atoms, 75 k-points, bands at 2 k-points): 57 s on 16 vCPUs (AMD EPYC)"}]}, "without_a_value": [{"methods": ["AM05 in VASP"], "why": "It gave no result. The electrons did not reach self-consistency."}, {"methods": ["r²SCAN-L in VASP"], "why": "Our set-up doesn't run it."}, {"methods": ["OFR2 in VASP"], "why": "Our set-up doesn't run it."}], "notes_on_the_results": {"notes_on_several_methods": [{"methods": ["BLYP", "revPBE", "RPBE", "B3LYP"], "note": "Its relaxation moved far from the starting structure, so its bonding may differ from the real crystal's."}, {"methods": ["BLYP", "revPBE", "RPBE", "B3LYP"], "note": "Its layers, chains or molecules are all but unbound in this functional, so its volume probably depends on where the relaxation stopped."}]}}